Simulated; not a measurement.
{"formula": "Zr2MnRu", "space_group": "Fm-3m", "property": "magnetic ground state among collinear orders", "method": {"name": "r²SCAN", "program": "dft", "known_error": "On metals of V to Ni other than oxides and halides in our tests, it told rightly whether a magnet has a net moment or is an antiferromagnet in 82 of 96, made strong magnets' net moments 14% too large on average, and gave moments to 13 of 22 that have no magnetic order. Its competing phases and elements may have used any of our builds. Put on one zero, their energies agreed within 0.13 meV per atom in nine of ten, but about one magnetic run in fifty ended in another state."}, "notes": ["The moments are spins alone, and a site's is that within a sphere whose radius is about 0.4 of its atom's shortest bond.", "Moments that are too large can reverse the polarisation's sign, as they do in iron.", "In our tests r²SCAN made most magnetic metals' net moments too large, a few by over half. A weak moment can be several times too large, and even a large one may not be real."], "caution": "Some of these results are doubtful; see the notes after them.", "structure": {"cell": {"a": 6.581}, "sites": [["Zr", "8c", 0.25, 0.25, 0.25], ["Mn", "4a", 0, 0, 0], ["Ru", "4b", 0.5, 0.5, 0.5]], "relaxed_in": "r²SCAN", "starting_structure": "a calculated one from the Alexandria database"}, "values": {"magnetic_order": "ferromagnetic", "kind_of_order_is_decided_in_this_method": true, "net_moment_μB_per_formula_unit": 2.26, "magnetisation_T": 0.37, "site_moments_μB": {"Zr": -0.42, "Mn": 3.38, "Ru": 0.36}, "spin_polarisation_at_fermi_level_percent": -38, "list_of_orders": [{"order": "parallel spins", "energy_meV_per_magnetic_atom": 0}, {"order": "spins opposed in 2/3 of the Mn–Mn pairs at 4.65 Å and none at 6.58 Å", "energy_meV_per_magnetic_atom": 78}, {"order": "spins opposed in 1/3 of the Mn–Mn pairs at 4.65 Å and 1/3 at 6.58 Å", "energy_meV_per_magnetic_atom": 90}, {"order": "spins opposed in 2/3 of the Mn–Mn pairs at 4.65 Å and 1/3 at 6.58 Å", "energy_meV_per_magnetic_atom": 135}]}, "ground_state": {"method": "r²SCAN", "program": "dft", "energy_above_hull_meV_per_atom": 127}, "notes_on_the_results": {"notes": ["By their coarse meshes of k-points, the list's energies can be several meV off.", "The polarisation is averaged over about 0.1 eV, and is negative since it favours the minority spin.", "The opposed moments on Zr are too small to count in the order's name, and over 0.5 μB they would make it ferrimagnetic.", "This is the lowest state found from six collinear starts. The list's distances and energies, per Mn, are from rougher runs with fewer k-points, on the structure relaxed from parallel spins. With the two compared states relaxed and with the full k-points, the best other state lies 73 meV per Mn higher. The list leaves out further states, from +180 up."]}}